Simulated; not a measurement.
{"formula": "Cs2K3IrO6", "space_group": "C2/m", "property": "band gap", "method": {"name": "HSE06, without phonons or spin–orbit coupling", "program": "The DFT code (and the DFT code for the ground state's spin–orbit coupling)", "known_error": "In our one test on a magnet of a 4d or 5d metal HSE06's gap was about 2 eV wider than the measured one, and in 44 magnetic insulators of 3d metals it missed by 0.7 eV on average."}, "notes": ["Whether the gap is direct is judged in the zone of the magnetic cell, which is twice as large as the crystal's primitive cell and folds its bands.", "HSE06 with spin–orbit coupling isn't set up here for magnets.", "Spin–orbit coupling, which is left out, may change this gap.", "An atomic sphere holds only a third to three quarters of a 4d or 5d ion's spin.", "The remaining notes are on the crystal's structure and ground state.", "The ground state's two gaps alone don't show whether spin–orbit coupling has inverted the bands.", "The magnetic orders were compared without spin–orbit coupling, which is strong on Ir, and can change which is lowest.", "r²SCAN can choose the wrong magnetic order, or give one to a crystal that really has none."], "caution": "Some of these results are doubtful; see the notes after them.", "structure": {"cell": {"a": 6.799, "b": 12.014, "c": 6.171, "beta": 112}, "sites": [["Cs", "4g", 0, 0.1695, 0], ["K", "2c", 0, 0, 0.5], ["K", "4h", 0, 0.3522, 0.5], ["Ir", "2b", 0, 0.5, 0], ["O", "4i", 0.3285, 0, 0.1833], ["O", "8j", 0.1793, 0.3867, 0.2013]], "relaxed_in": "r²SCAN", "starting_structure": "a calculated one from the Alexandria database"}, "values": {"band_gap_eV": 1.29, "gap_type": "indirect", "least_direct_gap_eV": 1.34, "band_gap_with_spin_orbit_eV": null, "sizes_of_the_largest_moments_within_atomic_spheres_μB": {"Ir": 0.79, "O": 0.23}}, "ground_state": {"method": "r²SCAN", "program": "The DFT code, and the DFT code for spin–orbit coupling, in r²SCAN's locally collinear form", "energy_above_hull_meV_per_atom": 34, "band_gap_eV": 0.17, "band_gap_with_spin_orbit_eV": 0.26, "magnetic_order": "antiferromagnetic"}, "notes_on_the_results": {"notes": ["HSE06 can hold up moments and open a false gap in a compound of a 4d or 5d metal that is really a metal, as many ruthenates and molybdates are.", "The remaining notes are on the crystal's structure and ground state.", "In its magnetic order, a distortion strains the crystal by up to 0.5% and shifts atoms by up to 0.03 Å, which is averaged out in the structure that is given.", "The two runs' gaps are 0.26 eV with the coupling and 0.18 eV without it. The gap with the coupling is given as it stands, so its difference from the ground state's own gap includes the change of PAW data. The spins' common axis was held where it started, and another may be lower in energy.", "With spin–orbit coupling, Ir's spin density can point many ways within each atom, and r²SCAN has no unique form for that. The run with it takes the locally collinear form, which follows the spin's direction at each point. The gap and Ir's spin can depend strongly on that choice, and on the code. The projected form, which is the DFT code's default and takes only the spin along one axis, tends to give narrower gaps, and the multicollinear form wider ones. None is known to be the most accurate."]}, "run_times": {"this_property": ["HSE06 single point with band energies, 2 runs (24 atoms, 18 k-points, spin-polarised): 93 s (bands at 9 k-points) and 1.9 min (bands at 14 k-points) on 16 vCPUs (Intel Xeon)."]}}